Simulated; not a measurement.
{"formula": "Sc5HfIn4", "space_group": "P4/mmm", "property": "electric field gradients and quadrupole couplings", "method": {"name": "r²SCAN", "program": "dft", "known_error": "In our tests on 74 crystals, none a known magnet or with a U, 83 quadrupole couplings lay typically 10% from the measured ones, but small ones can be far off, and in four salts with nearly degenerate d orbitals Fe's Mössbauer splittings were mostly 1.6 to 3 times too large."}, "notes": ["The gradients are for atoms at rest. Vzz is the tensor's principal value of largest size. A coupling is the size of eQVzz/h, for the isotope's tabulated quadrupole moment Q (Stone, IAEA, INDC(NDS)-0833, 2021). A site's number counts its element's sites in the structure's order.", "Spin–orbit coupling is left out, which can move the gradients at and beside Hf and In. In our tests it moved some heavy elements' by next to nothing, and Bi's in Bi₂Se₃ by over half.", "The gradients are those of the magnetic state, whose order, uneven filling of the orbitals or slight distortion can give a site a gradient or an asymmetry that the structure's symmetry forbids. Where it makes a site's atoms differ, the largest is given. An NQR line leaves out the hyperfine field of that order, which would split it.", "The remaining notes are on the crystal's structure and ground state.", "r²SCAN can give a metal moments that are too large, or that the real one lacks, and can choose the wrong order."], "caution": "Some of these results are doubtful; see the notes after them.", "values": {"sites": {"Sc1": {"Vzz_1e21_V_per_m2": 0.99, "asymmetry": 0.0, "isotope": "45Sc", "quadrupole_coupling_size_MHz": 5.27, "highest_NQR_line_MHz": 1.13}, "Sc2": {"Vzz_1e21_V_per_m2": 1.02, "asymmetry": 0.0, "isotope": "45Sc", "quadrupole_coupling_size_MHz": 5.41, "highest_NQR_line_MHz": 1.16}, "Sc3": {"Vzz_1e21_V_per_m2": -1.16, "asymmetry": 0.0, "isotope": "45Sc", "quadrupole_coupling_size_MHz": 6.19, "highest_NQR_line_MHz": 1.33}, "Hf": {"Vzz_1e21_V_per_m2": null}, "In1": {"Vzz_1e21_V_per_m2": -14.8, "asymmetry": 0.0, "Vzz_axis": "along c", "isotope": "115In", "quadrupole_coupling_size_MHz": 276, "highest_NQR_line_MHz": 46.1}, "In2": {"Vzz_1e21_V_per_m2": -13.0, "asymmetry": 0.0, "Vzz_axis": "along c", "isotope": "115In", "quadrupole_coupling_size_MHz": 243, "highest_NQR_line_MHz": 40.4}}}, "structure": {"cell": {"a": 3.18, "c": 22.225}, "sites": [["Sc", "1a", 0, 0, 0], ["Sc", "2g", 0, 0, 0.1989], ["Sc", "2g", 0, 0, 0.398], ["Hf", "1d", 0.5, 0.5, 0.5], ["In", "2h", 0.5, 0.5, 0.0989], ["In", "2h", 0.5, 0.5, 0.2961]], "relaxed_in": "r²SCAN", "starting_structure": "a calculated one from the Alexandria database"}, "ground_state": {"method": "r²SCAN", "program": "dft", "energy_above_hull_meV_per_atom": 39, "magnetic_order": "antiferromagnetic", "kind_of_order_is_decided_in_this_method": false}, "notes_on_the_results": {"notes": ["In 10²¹ V/m², Vzz comes out as +1.1 (asymmetry 0.00) at Hf. That isn't given as a value, since it changes much with the k-points.", "By Löwdin's projections, In1's p orbital along the axis of Vzz holds 1.05 electrons, and the two across it 0.76 each on average; In2's p orbital along the axis of Vzz holds 1.05 electrons, and the two across it 0.76 each on average. These counts move charge from anions to cations, so they compare only between sites with like neighbours, and to about 0.03 electron. In our tests such counts followed large changes of a gradient, but not always those of about 10%.", "At Sc1, Sc2 and Sc3, a coarser mesh of k-points may change the gradient by up to a quarter, or by 0.04 × 10²¹ V/m² where it is small.", "The remaining notes are on the crystal's structure and ground state.", "The magnetic order is undecided, since the lowest states are too close to rank with confidence."]}, "run_times": {"this_property": ["r²SCAN single point with electric field gradients, 2 runs (20 atoms, spin-polarised): 73 s (242 k-points) and 75 s (392 k-points) on 16 vCPUs (AMD EPYC).", "r²SCAN single point (20 atoms, 242 k-points, spin-polarised): 79 s on 16 vCPUs (AMD EPYC).", "Together these used 61 vCPU-minutes."]}}